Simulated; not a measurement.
{"what": "The least recoil energy that knocks MoN off a surface, as in sputtering and in the ion step of plasma atomic layer etching", "surface": "bare Mo(100), then modified (added N: 1 in the cell, or 1.3 per nm²)", "kick": "It's given to the group MoN, led by its Mo, with ligands that it shared with its neighbours, along the outward normal. All its atoms get the same velocity, whereas a real collision usually hits one. Of a recoil of the Mo alone, only 87% would be the motion of the group as a whole, so its threshold could be quite different.", "series": "Other records change the material, its ending, the modifier, its coverage, the kicked atoms or the angle.", "method": "Born–Oppenheimer molecular dynamics in plane-wave PAW DFT, with r²SCAN in VASP, a cutoff of 400 eV and no dipole correction. It has a shifted 2×2 mesh, Gaussian smearing of 0.2 eV, whose free energy it follows, and the PAW files Mo and N.", "search": "The kicked atoms are given one common velocity, and the rest start still, at 0 K. Velocity Verlet moves them on VASP's forces, with no thermostat and a time step that keeps each move under about 0.1 Å. As bonds stretch, the electrons are solved again from spin-polarised starts, and a lower state is taken. A trial near the threshold then goes back to about where that state became the lower. The energy that it still gains is added to the outward motion of the kicked atoms and their ligands. A trial ends once the leading atom has turned back, or has come clear, with whatever it carries, by 2.5 Å more than the covalent radii's sum and at least 4 Å, or by 0.8 Å less once it's over the whole slab and pulled by under 0.2 eV/Å. One that does neither in 1.6 ps or 700 steps, or that nears the slab's next image, counts as not leaving. One that is clear counts as leaving if it has energy to spare. That is its kinetic energy along the normal, less the binding that remains and the numerical drift of the total energy, of which a hot molecule, or one with atoms that weren't kicked, is charged only its rise's share. The binding comes from the slab and the fragment calculated apart, each neutral and as it stands. Kicks are tried until one that takes it off and one that doesn't lie within 6%. That assumes that a stronger kick never does less, which can fail where the atom runs into others or can take them with it. Where that seemed likely, a weaker kick was tried too.", "limits": "This is one site and one direction, and counts only the first flight. What leaves is taken to be neutral, and the electrons stay in their lowest state that was found. Their total spin is free to change, which a real flight may be too quick for, and would then cost more. There are no vibrations, which would spread the threshold, and no spin–orbit coupling, which would lower it for a heavy open-shell atom. It isn't the ion energy at which sputtering begins, since an ion passes on only part of its energy, and that has to be turned outwards.", "check_against_measurements": "Three thresholds in r²SCAN were checked against electron-beam damage. A threshold's largest part is the energy to free an atom, which was checked by 24 elements' cohesive energies, without zero-point or spin–orbit terms. In r²SCAN those are a mean of 0.36 eV (6%) off, and the differences between elements 0.51 eV (25%), of which 94% have the right sign. The three thresholds meet the marks that were set beforehand, but those differences miss theirs, of 20%, so a comparison between elemental solids is rough. Mo's own cohesive energy is 5.70 eV, 16.5% under the measured one (Kittel, 2005). Its bonds to other elements weren't checked.", "slab": "Mo₅₆N, over 79 Å². The slab was cut from the bulk crystal, with 7 atomic layers. The lowest 2 are held at the bulk's places. The modified layer is the lowest, in r²SCAN+rVV10 in our DFT code, of those that learned potentials proposed after 6,340 trial structures. A plasma leaves a layer that is less ordered, and often thicker. Its lattice is r²SCAN+rVV10's, from our DFT code. Its free atoms were relaxed in r²SCAN in VASP, to a largest force of 0.04 eV/Å.", "threshold_in_r²SCAN": {"eV": 7.84, "between_eV": [7.638, 8.047], "found": "as the middle of those two kicks, to within 2.6%", "the_Mo_leaves_just_above_it_as": "Mo"}, "doubts": ["Some of these results are doubtful; see the notes after them."], "the_kicked_atoms": {"about": "In r²SCAN, before the kick. Bonds are judged by distance, up to 1.25 times the covalent radii's sum, but none is counted between a compound's cations, and only one for an H on a non-metal. Bader's charges scatter by about 0.1 e between like atoms.", "kicked_mass_Da": 110.0, "depth_of_the_Mo_under_the_highest_atom_Å": 0.6, "bonds_to_the_rest_Å": {"Mo–Mo": [2.6, 2.63, 2.65, 2.78, 2.91, 2.92, 3.06, 3.15, 3.19], "N–Mo": [2.15, 2.15, 2.15, 2.17]}, "bonds_within_the_group_Å": {"Mo–N": [2.15]}, "Bader_charges_e": {"the_kicked_Mo": 0.21, "the_whole_group": -1.08, "mean_of_the_atoms_that_hold_it": {"Mo": 0.08}}, "the_slab's_moment_μB": 9.46}, "frozen_removal_energy": {"about": "The energy to take the kicked atoms far away with every atom frozen, theirs and the slab's, as single points on the r²SCAN structure. The slab and the free atoms are each neutral, and each the lowest that a few starting spins led to. The other methods start from r²SCAN's electronic states, and only rVV10 has long-range dispersion. Nothing relaxes, so it's more than a desorption energy.", "eV": {"r²SCAN": 11.02, "r²SCAN+rVV10": 11.51, "PBEsol": 12.66, "RPBE": 10.11}, "the_methods": "agree that it costs energy", "spread_eV": 2.56, "spread_%_of_r²SCAN's": 23.2, "moments_in_r²SCAN_μB": {"free MoN": 3, "the slab that is left": 9.79}, "note": "The slab that is left has 0.1 μB in PBEsol and 0.1 μB in RPBE."}, "trials_in_r²SCAN": [{"kick_eV": 7.638, "outcome": "the Mo turned back", "after_fs": 439, "steps_calculated": 158, "highest_rise_of_the_group's_centre_Å": 4.42, "drift_of_the_total_energy_%_of_the_kick": -0.1}, {"kick_eV": 8.047, "outcome": "Mo leaves", "kicked_atoms_that_the_Mo_left_behind": ["N"], "after_fs": 250, "steps_calculated": 91, "highest_rise_of_the_group's_centre_Å": 4.21, "kinetic_energy_along_the_normal_eV": 0.41, "binding_that_remains_eV": 0.13, "spare_eV": 0.33, "drift_of_the_total_energy_%_of_the_kick": -0.6}, {"kick_eV": 8.49, "outcome": "Mo leaves", "kicked_atoms_that_the_Mo_left_behind": ["N"], "after_fs": 193, "steps_calculated": 71, "highest_rise_of_the_group's_centre_Å": 4.36, "kinetic_energy_along_the_normal_eV": 0.93, "binding_that_remains_eV": 0.15, "spare_eV": 0.81, "drift_of_the_total_energy_%_of_the_kick": -0.4}, {"kick_eV": 9.438, "outcome": "Mo leaves", "kicked_atoms_that_the_Mo_left_behind": ["N"], "after_fs": 174, "steps_calculated": 65, "highest_rise_of_the_group's_centre_Å": 4.63, "kinetic_energy_along_the_normal_eV": 1.83, "binding_that_remains_eV": 0.12, "spare_eV": 1.75, "drift_of_the_total_energy_%_of_the_kick": -0.4}, {"kick_eV": 15.73, "outcome": "Mo leaves", "kicked_atoms_that_the_Mo_left_behind": ["N"], "after_fs": 108, "steps_calculated": 53, "highest_rise_of_the_group's_centre_Å": 4.71, "kinetic_energy_along_the_normal_eV": 7.35, "binding_that_remains_eV": 0.13, "spare_eV": 7.29, "drift_of_the_total_energy_%_of_the_kick": -0.4}], "the_slowest_flight_that_left": {"about": "In r²SCAN, after the kick of 8.047 eV. The rise, the kinetic energy and the pull are along the normal, for the centre of mass of the kicked atoms with any ligands that hung on them, less any that have broken away. Their moment is that within the PAW spheres, which hold only part of it.", "columns": ["fs", "rise_Å", "kinetic_energy_eV", "the_cell's_potential_energy_eV", "pull_back_eV_per_Å", "moment_μB"], "rows": [[15.04, 0.54, 6.28, 1.51, 4.64, 1.59], [30.85, 1.01, 4.09, 2.63, 4.4, 2.47], [53.29, 1.53, 2.49, 3.78, 0.04, 3.74], [75.75, 2.03, 2.96, 4.69, 1.77, 4.09], [101.01, 2.52, 1.3, 6.09, 3.94, 4.13], [145.92, 3.03, 1.14, 6.19, -2.28, 4.51], [190.84, 3.5, 0.17, 6.17, 0.47, 4.54], [202.06, 4.12, 0.52, 6.89, 0.24, 4.55]], "hardest_pull_eV_per_Å": 4.73, "at_a_rise_of_Å": 0.7, "as_Mo_comes_clear": {"angle_from_the_normal_deg": 41, "kinetic_energy_of_its_sideways_motion_eV": 0.3, "kinetic_energy_of_the_slab_eV": 0.91, "largest_move_of_an_atom_of_the_slab_Å": 0.24}}, "tests_of_the_method": {"The frozen removal energy in r²SCAN on a shifted 4×4 mesh": {"eV": 10.99, "difference_eV": -0.04, "difference_%": -0.3}}, "structure": {"about": "In Å, with atoms counted from 0.", "cell": [[8.893, 0.0, 0.0], [0.0, 8.893, 0.0], [0.0, 0.0, 23.9]], "symbols": ["Mo", "Mo", "Mo", "Mo", "Mo", "Mo", "Mo", "Mo", "Mo", "Mo", "Mo", "Mo", "Mo", "Mo", "Mo", "Mo", "Mo", "Mo", "Mo", "Mo", "Mo", "Mo", "Mo", "Mo", "Mo", "Mo", "Mo", "Mo", "Mo", "Mo", "Mo", "Mo", "Mo", "Mo", "Mo", "Mo", "Mo", "Mo", "Mo", "Mo", "Mo", "Mo", "Mo", "Mo", "Mo", "Mo", "Mo", "Mo", "Mo", "Mo", "Mo", "Mo", "Mo", "Mo", "Mo", "Mo", "N"], "positions": [[0.0, 2.223, 2.0], [2.223, 4.446, 2.0], [0.0, 6.67, 2.0], [2.223, 0.0, 2.0], [4.446, 2.223, 2.0], [6.67, 4.446, 2.0], [4.446, 6.67, 2.0], [6.67, 0.0, 2.0], [0.0, 0.0, 3.572], [2.223, 2.223, 3.572], [0.0, 4.446, 3.572], [2.223, 6.67, 3.572], [4.446, 0.0, 3.572], [6.67, 2.223, 3.572], [4.446, 4.446, 3.572], [6.67, 6.67, 3.572], [0.0, 6.673, 5.109], [2.227, 0.0, 5.11], [0.0, 2.22, 5.109], [2.227, 4.446, 5.109], [4.446, 6.673, 5.111], [6.666, 0.0, 5.111], [4.446, 2.219, 5.11], [6.666, 4.446, 5.109], [0.0, 4.447, 6.695], [2.228, 6.674, 6.725], [0.0, 0.0, 6.706], [2.228, 2.218, 6.726], [4.447, 4.446, 6.705], [6.665, 6.674, 6.725], [4.447, 0.0, 6.741], [6.665, 2.218, 6.725], [0.0, 2.195, 8.243], [2.251, 4.446, 8.243], [0.0, 6.698, 8.243], [2.24, -0.001, 8.245], [4.447, 2.207, 8.245], [6.641, 4.446, 8.243], [4.447, 6.686, 8.248], [6.653, -0.001, 8.249], [0.003, 0.0, 9.866], [2.236, 2.21, 9.902], [0.0, 4.446, 9.729], [2.237, 6.681, 9.901], [4.445, 0.001, 9.948], [6.658, 2.21, 9.901], [4.446, 4.443, 9.866], [6.657, 6.681, 9.899], [-0.009, 6.514, 11.296], [2.105, 0.004, 11.248], [-0.009, 2.38, 11.297], [2.065, 4.454, 11.297], [4.441, 6.524, 11.253], [6.817, 0.004, 11.253], [4.441, 2.344, 11.249], [6.824, 4.454, 11.297], [0.0, 4.446, 11.897]], "held_atoms": [0, 1, 2, 3, 4, 5, 6, 7, 8, 9, 10, 11, 12, 13, 14, 15], "kicked_atoms": [48, 56], "direction_of_the_kick": [0, 0, 1], "moves_of_over_0.2_Å_by_the_end_of_the_trial_at_8.047_eV": {"Mo 48": [0.0, -1.35, 4.58], "Mo 49": [0.15, 0.13, 0.04], "Mo 53": [-0.2, 0.13, 0.03], "N 56": [0.0, -0.21, 0.12]}}, "notes_on_the_results": {"doubts": ["r²SCAN gives this metal's slab magnetic moments, which the real one probably lacks."]}, "run_times": ["r²SCAN relaxation in VASP (57 atoms): 2,397 s on 32 vCPUs (AMD EPYC).", "single point in VASP (r²SCAN), 8 runs (55 to 57 atoms): 1,566 to 4,494 s each on 32 vCPUs (AMD EPYC, Intel Xeon).", "single points of a free atom or molecule in VASP, in several spin states (r²SCAN), 2 runs (1 to 2 atoms): 260 to 376 s each on 16 vCPUs (AMD EPYC).", "a leg of a r²SCAN trajectory in VASP, 13 runs (57 atoms): 3,873 to 9,428 s each on 32 vCPUs (AMD EPYC, Intel Xeon).", "single points in VASP (r²SCAN, r²SCAN+rVV10, PBEsol, RPBE), 2 runs (55 to 57 atoms): 1,739 to 2,068 s each on 32 vCPUs (AMD EPYC, Intel Xeon).", "single points of a free atom or molecule in VASP, in several spin states (r²SCAN, r²SCAN+rVV10, PBEsol, RPBE) (2 atoms): 339 s on 16 vCPUs (AMD EPYC).", "r²SCAN single point in VASP, with Bader's charges by critic2 (57 atoms): 1,340 s on 32 vCPUs (AMD EPYC)."]}